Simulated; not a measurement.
{"formula": "LiAl2PN4", "space_group": "I-42m", "property": "elastic stiffness", "method": {"name": "r²SCAN, from the stresses under strains of about 1% with the atoms relaxed, at 0 K", "program": "dft", "known_error": "In our tests of r²SCAN on semiconductors and insulators without moments, the bulk modulus was typically 6% from the measured one (167 crystals), and the shear modulus 4%, mostly too high (57)."}, "notes": ["The constants are the independent ones, in Voigt's notation, with x along a and y in the plane of a and b.", "The first three moduli are a polycrystal's, as Hill's means of Reuss's and Voigt's bounds, and they give the sound speeds and the Debye temperature. The hydrostatic bulk modulus is a single crystal's, in the limit of zero pressure. The minimum conductivity is Cahill's estimate of what vibrations alone would carry in the same solid fully disordered, at high temperature, and isn't the crystal's.", "An elastically stable crystal can still have unstable vibrations.", "The remaining notes are on the crystal's structure and ground state.", "The gap in r²SCAN is typically 20 to 30% too narrow, by our tests."], "structure": {"cell": {"a": 4.465, "c": 7.878}, "sites": [["Li", "2a", 0, 0, 0], ["Al", "4d", 0, 0.5, 0.25], ["P", "2b", 0, 0, 0.5], ["N", "8i", 0.2121, 0.2121, 0.3778]], "relaxed_in": "r²SCAN", "starting_structure": "a calculated one from the Alexandria database"}, "values": {"bulk_modulus_GPa": 188, "shear_modulus_GPa": 115, "young_modulus_GPa": 287, "poisson_ratio": 0.25, "elastically_stable": true, "elastic_constants_GPa": {"C11": 307, "C12": 94.6, "C13": 161, "C33": 249, "C44": 186, "C66": 138}, "density_g_per_cm3": 3.13, "hydrostatic_bulk_modulus_GPa": 188, "bulk_modulus_bounds_GPa": [188, 188], "shear_modulus_bounds_GPa": [98.5, 132], "universal_anisotropy_index": 1.7, "bulk_over_shear_modulus": 1.64, "young_moduli_along_x_y_z_GPa": [203, 203, 121], "linear_compressibilities_along_x_y_z_per_TPa": [1.83, 1.83, 1.65], "longitudinal_sound_speed_km_per_s": 10.5, "transverse_sound_speed_km_per_s": 6.07, "mean_sound_speed_km_per_s": 6.73, "debye_temperature_K": 936, "minimum_lattice_thermal_conductivity_W_per_m_K": 2.7}, "ground_state": {"method": "r²SCAN", "program": "dft", "energy_above_hull_meV_per_atom": 3, "magnetic_order": "none"}, "run_times": {"this_property": ["r²SCAN relaxation in a fixed cell for the elastic constants, 2 runs (8 atoms, 245 k-points, 5 steps): 6 to 15 s each on 16 vCPUs (Intel Xeon).", "r²SCAN relaxation in a fixed cell for the elastic constants, 2 runs (8 atoms, 245 k-points, 5 steps): 24 to 25 s each on 4 vCPUs (Intel Xeon).", "Together these used 8.9 vCPU-minutes."]}}